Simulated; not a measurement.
{"formula": "Pd6Au3Ga", "space_group": "P2_1/m", "property": "Bader charges", "method": {"name": "r²SCAN, with Bader's analysis of the density", "program": "our DFT code", "known_error": "In our tests on over 100 crystals, our DFT code's and VASP's mean charges of an element differed by 0.01 e in the median, and by about 0.3 e at most, in perchlorates, where our DFT code's match a calculation with all the electrons."}, "notes": ["Sites are numbered by element in the order of the structure's list, and are given only where an element's atoms differ by 0.05 e or more.", "A Bader charge is not an oxidation state: in a salt it's usually smaller, and in an alloy it also counts how the atoms share the space.", "Our own script averages the atoms' charges, and gives any maximum of the density on a bond between two like atoms of a non-metal or metalloid to those atoms.", "Electrons between the atoms, as in an electride, count as an atom's unless the density has a maximum there.", "The values leave out spin–orbit coupling."], "values": {"mean_charges_e": {"Pd": -0.07, "Au": -0.12, "Ga": 0.74}, "charges_of_unlike_sites_e": {"Pd1": -0.05, "Pd2": -0.05, "Pd3": -0.15, "Pd4": 0.06, "Pd5": -0.03, "Pd6": -0.16}, "mean_basin_volumes_Å3": {"Pd": 15.3, "Au": 17.6, "Ga": 11.1}}, "structure": {"cell": {"a": 8.472, "b": 4.101, "c": 9.018, "beta": 95.28}, "sites": [["Pd", "2e", 0.0455, 0.25, 0.3913], ["Pd", "2e", 0.1552, 0.25, 0.6894], ["Pd", "2e", 0.2171, 0.25, 0.9902], ["Pd", "2e", 0.4516, 0.25, 0.5987], ["Pd", "2e", 0.6546, 0.25, 0.2013], ["Pd", "2e", 0.8799, 0.25, 0.8276], ["Au", "2e", 0.343, 0.25, 0.29], ["Au", "2e", 0.5541, 0.25, 0.9035], ["Au", "2e", 0.7535, 0.25, 0.5084], ["Ga", "2e", 0.9353, 0.25, 0.1227]], "relaxed_in": "r²SCAN", "starting_structure": "a calculated one from the Alexandria database"}, "ground_state": {"method": "r²SCAN", "program": "our DFT code", "energy_above_hull_meV_per_atom": 7, "magnetic_order": "none"}, "run_times": {"this_property": ["Our DFT code, r²SCAN single point with Bader charges (20 atoms, 300 k-points): 69 s on 16 vCPUs (Intel Xeon)."]}}